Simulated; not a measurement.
{"formula": "NaLuSiO4", "space_group": "Pnma", "property": "lattice thermal conductivity", "of": {"temperature_K": 300}, "method": {"name": "the phonons' Boltzmann equation with three-phonon, four-phonon and isotope scattering, and wave-like tunnelling between branches, on forces from r²SCAN", "program": "The DFT code, phono3py 4.13 and FourPhonon 1.3, with our own scripts for the force constants", "known_error": "In our test of r²SCAN near 300 K on 44 crystals that are bonded in three dimensions, it lay typically 13% above single crystals' measured values and 50% above polycrystals', and one in ten was off by a factor of 2."}, "notes": ["The crystal is taken as perfectly ordered, and any mixing of its elements on one kind of site, as in a solid solution, would usually lower the conductivity, and greatly if their masses differ widely.", "The conductivity is a mean over directions, for the perfect lattice as it is at 0 K, whether or not that survives to this temperature.", "The force constants were fitted to the forces in 50 randomly displaced supercells, with Born charges found by perturbation theory with r²SCAN.", "The strongest bonds set the cubic forces' share, which says little of a loosely held atom.", "The carriers' medians are weighted by the heat that each mode carries, and that of the free path needn't be the product of the other two. These medians follow whichever modes still carry the heat, so more scattering can raise them.", "Branches are counted from the lowest at each wavevector.", "The phonons' mesh has 189 wavevectors, and a listed mode's share of the heat is that of all its equivalent wavevectors together. The modes nearest Γ also stand for the longer waves that the mesh misses, so their shares, and those of the lowest frequencies, depend on the mesh.", "Tunnelling between branches is in the conductivity, and is left out of the shares of the heat and of the medians.", "Wavevectors q are in the reciprocal axes of the conventional cell.", "The remaining notes are on the crystal's structure and ground state.", "The gap in r²SCAN is typically 20 to 30% too narrow, by our tests."], "caution": "The crystal's structure or ground state is in some doubt; see the notes after the results.", "structure": {"cell": {"a": 11, "b": 6.308, "c": 5.095}, "sites": [["Na", "4a", 0, 0, 0], ["Lu", "4c", 0.2206, 0.25, 0.4977], ["Si", "4c", 0.3996, 0.25, 0.0593], ["O", "4c", 0.0388, 0.25, 0.3355], ["O", "4c", 0.3862, 0.25, 0.7449], ["O", "8d", 0.1729, 0.5496, 0.7016]], "relaxed_in": "r²SCAN", "starting_structure": "a calculated one from the Alexandria database"}, "values": {"conductivity_W_per_m_K": 6.0, "conductivity_by_axis_W_per_m_K": {"a": 4.9, "b": 7.4, "c": 5.7}, "isotopically_pure_conductivity_W_per_m_K": 6.1, "conductivity_in_100_nm_grains_W_per_m_K": 3.8, "conductivity_by_axis_within_one_100_nm_grain_W_per_m_K": {"a": 3.0, "b": 4.8, "c": 3.6}, "frequency_below_which_heat_is_carried_in_100_nm_grains_cm-1": {"50%": 77, "90%": 201}, "percent_of_heat_by_the_lowest_three_branches_in_100_nm_grains": 56, "lattice_thermal_diffusivity_mm2_per_s": 2.5, "isochoric_heat_capacity_MJ_per_m3_K": 2.37, "heat_carriers": {"median_free_path_nm": 45, "median_speed_km_per_s": 2.9, "median_lifetime_ps": 16, "percent_of_heat_capacity_that_carries_half_the_heat": 0.78}, "frequency_below_which_heat_is_carried_cm-1": {"50%": 58, "90%": 143}, "percent_of_heat_by_frequency_cm-1": {"0 to 50": 43, "50 to 75": 22, "75 to 100": 17, "100 to 125": 6, "125 to 150": 3, "150 to 175": 2, "175 to 200": 1, "200 to 225": 1, "225 to 250": 1, "over 250": 4}, "percent_of_heat_by_branch": {"1": 31, "2": 24, "3": 14, "4": 6, "5": 6, "6": 1, "7 to 84": 18}, "modes_that_carry_the_most_heat": [{"branch": 1, "at": "q = (0, 1/7, 1/9)", "equivalent_wavevectors": 4, "frequency_cm-1": 34, "speed_km_per_s": 3.1, "lifetime_ps": 89, "percent_of_heat": 5.3}, {"branch": 3, "at": "q = (0, 1/7, 0)", "equivalent_wavevectors": 2, "frequency_cm-1": 43, "speed_km_per_s": 5.5, "lifetime_ps": 43, "percent_of_heat": 4.5}, {"branch": 2, "at": "q = (1/3, 0, 1/9)", "equivalent_wavevectors": 4, "frequency_cm-1": 40, "speed_km_per_s": 3.0, "lifetime_ps": 53, "percent_of_heat": 3.8}, {"branch": 1, "at": "q = (1/3, 1/7, 0)", "equivalent_wavevectors": 4, "frequency_cm-1": 40, "speed_km_per_s": 3.1, "lifetime_ps": 48, "percent_of_heat": 3.5}, {"branch": 3, "at": "q = (0, 0, 1/9)", "equivalent_wavevectors": 2, "frequency_cm-1": 42, "speed_km_per_s": 5.5, "lifetime_ps": 35, "percent_of_heat": 3.5}, {"branch": 1, "at": "q = (1/3, 1/7, 1/9)", "equivalent_wavevectors": 8, "frequency_cm-1": 46, "speed_km_per_s": 3.0, "lifetime_ps": 29, "percent_of_heat": 3.3}, {"branch": 2, "at": "q = (0, 1/7, 0)", "equivalent_wavevectors": 2, "frequency_cm-1": 26, "speed_km_per_s": 3.3, "lifetime_ps": 72, "percent_of_heat": 2.8}, {"branch": 2, "at": "q = (1/3, 1/7, 1/9)", "equivalent_wavevectors": 8, "frequency_cm-1": 48, "speed_km_per_s": 3.0, "lifetime_ps": 23, "percent_of_heat": 2.6}], "heat_capacity_weighted_anharmonic_linewidth_percent_of_frequency": 1.5, "cubic_forces_at_classical_thermal_displacements_percent_of_harmonic": 14, "four_phonon_percent_of_heat_carrying_phonons_scattering": 4, "tunnelling_percent_of_conductivity": 4}, "ground_state": {"method": "r²SCAN", "program": "dft", "energy_above_hull_meV_per_atom": 0, "magnetic_order": "none"}, "notes_on_the_results": {"notes": ["The conductivity would be 5% higher without four-phonon scattering, and unchanged in the relaxation-time approximation.", "Our own correction for the longest sound waves, which phono3py's mesh samples poorly, gives 16% of the conductivity.", "The grains' walls are taken to scatter every phonon. The conductivity in grains includes 0.25 W/(m K) of tunnelling, which was calculated again with the walls' scattering added to the modes' widths. The values by axis within one grain include tunnelling.", "Tunnelling isn't calculated again for the mean values without four-phonon scattering and with one isotope of each element, but is held at 0.25 W/(m K).", "By the fitted force constants, the lowest optical mode at Γ is 70 cm⁻¹, moving the atoms mostly along b, with 87% of its kinetic energy on Lu; and the lowest mode of the waves that double the cell, at q = (1/2, 0, 0), is 47 cm⁻¹, moving the atoms mostly along b, with 69% of its kinetic energy on Lu and 17% on O. A mode can be low because its atoms are heavy, so these shares needn't show which atom is held most loosely.", "A separate calculation of its harmonic spectrum, by frozen waves, found no imaginary mode at its own wavevectors.", "The remaining notes are on the crystal's structure and ground state.", "Learned potentials relaxed some other structures of this formula and put them higher, and DFT didn't calculate them, so one may still be lower."]}, "run_times": {"this_property": ["Drawing of randomly displaced supercells: 2 s on 4 vCPUs (AMD EPYC).", "r²SCAN single point, 48 runs: from 8 s (84 atoms, 3 k-points) to 60 s (140 atoms, 6 k-points) on 16 vCPUs, summing to 16 min.", "r²SCAN single point, 6 runs: from 32 s (84 atoms, 2 k-points) to 33 s (112 atoms, 1 k-point) on 4 vCPUs (Intel Xeon), summing to 3.2 min.", "r²SCAN DFPT permittivity and Born charges with their ground state (28 atoms, 36 k-points, further k-points of its own for the field's response): 39 s on 16 vCPUs (Intel Xeon).", "phono3py and FourPhonon, phonon Boltzmann transport with three-phonon scattering and randomly sampled four-phonon processes, after a fit of force constants to given forces (28 atoms, 189 three-phonon q-points): 9.4 min on 16 vCPUs (AMD EPYC).", "Together these used 7.2 vCPU-hours."]}}